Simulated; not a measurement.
{"title": "Selective deposition: H₂ [hydrogen] on what MoCl₅ [molybdenum pentachloride] leaves on amorphous HfO₂ with 6.7 OH per nm²", "notation": "A star marks what is bound to the surface. Where an atom is called the face's, it may be the fragment's.", "series": [{"series": "Selective deposition: H₂ [hydrogen] on what MoCl₅ [molybdenum pentachloride] leaves on each surface", "what_changes": "the surface"}, {"series": "Selective deposition: H₂ [hydrogen] on what each precursor leaves on amorphous HfO₂ with 6.7 OH per nm²", "what_changes": "the precursor"}, {"series": "Selective deposition: each co-reactant on what MoCl₅ [molybdenum pentachloride] leaves on amorphous HfO₂ with 6.7 OH per nm²", "what_changes": "the co-reactant"}], "method": {"slab": "The slab was cut from a glass that the learned potential PET-MAD-S 1.6 quenched from the melt, and that r²SCAN+rVV10 relaxed to zero stress. Its lower part is held, and carries three split water molecules. That potential placed the water, and annealed the slab, and r²SCAN+rVV10 then chose among several forms. It carries the product of the fastest first reaction that was found, MoCl₅ → MoCl₄* + Cl*. For this record DFT relaxed all but the 49 held atoms of the slab's 111 (Hf₂₈MoH₁₄O₆₃Cl₅), in a periodic cell of 11.05 by 10.82 Å at 92° (1.19 nm²) that is 30 Å high.", "dft": "Plane-wave PAW DFT, with a cutoff of 540 eV (around which the plane waves fade out), the Γ point alone, Gaussian smearing of 0.01 eV and a dipole correction. Each gas is one molecule in a box, at the same cutoff. Structures were converged on r²SCAN+rVV10's own forces, to 0.03 eV/Å unless a doubt says otherwise, by our optimiser, in which a learned potential only chooses the next point. Each energy is then a single point with a search for lower electronic states, magnetic ones included. The values in HSE06-D3(BJ), optB88-vdW, rev-vdW-DF2 and ωB97M-V are such single points on r²SCAN+rVV10's structures, and not those methods' own minima or saddles.", "search_for_poses": "The bound state is the lowest unreacted one that the searches for reactions met, so only places near the reacting sites were tried.", "search_for_reactions": "The sorts of reaction were chosen by rule, from the molecule's groups and the face's sites. Each was searched with the potential PET-MAD (PET-MAD-S 1.6, learned from r²SCAN without spin), with D3(BJ) added, from many docked starts at a few sites of each kind, by climbing from half-made bonds and by driving them. A second search with a learned potential proposed further paths. DFT followed the likeliest paths of the likeliest sorts, going by their tops and by how firmly their products are held. A product is its own path's, and a lower one may lie at another site. A saddle has a negative curvature in DFT, and was followed down on both sides. No barrier was searched for between the gas, the bound state and a path's own start. A lower path, or another reaction altogether, may exist.", "warnings": "The optimiser's points go through the program's interface for dynamics, which can warn of a trajectory's energy whenever the search jumps to an unrelated structure. A real change of electronic state at a given structure shows against its single point, and is then listed as a doubt.", "states": "All of these are r²SCAN+rVV10's, unless a key names another method. An atom's number is its place in the cell, and a bonded neighbour is any atom within about 1.3 times the sum of the covalent radii, which at a saddle can be a mere contact. Energies count from the surface before the step, with any arriving gas far away. An imaginary wavenumber is from DFT's curvature along a direction that the optimiser's model gave, so its size is a lower limit. Atoms' moments are Hirshfeld's. A slab's gap and edges are those of the whole thin slab at its k-points, surface states and underside included, so they aren't the material's own. Where a molecule has no bound empty level, its LUMO is a state of its box. The dipole is the whole cell's, and is positive where its positive end is on top. Lists of vibrations hold the other atoms still, and so can give a smaller imaginary one. Positions are those of the molecule and the atoms that hold it, with the vacuum along +z."}, "known_errors": ["This method's transition states missed our check against measurements: r²SCAN+rVV10 put 18 of 19, mostly of small molecules on silicon and metals, lower against the gas than experiments do, and was off by 0.38 eV on average (76% of their mean size, or 3.7 decades in a rate at 250 °C), and rev-vdW-DF2 by 0.30 eV (59%). A second check judged r²SCAN+rVV10's mean errors by pass marks that we fixed beforehand. Its measurements are mostly of small molecules, and its desorptions mostly of weakly bound ones, near 200 K. The 55 free-energy barriers to desorption from metals were 22% off, mostly too high, which passes, but is no better than guessing one value for all (rev-vdW-DF2 was 30% off, mostly too low, and misses). Without Au and Ag r²SCAN+rVV10's error is 32%, which would miss. The 31 on bare oxides and graphite were 18% off, which passes (rev-vdW-DF2 was 29% off, and misses). The 20 prefactors of desorption were 1.5 decades off, mostly too high, which only just passes, but is no better than guessing one value for all. The 16 free-energy barriers to a first reaction on metals were 26% off, mostly too low, which misses (rev-vdW-DF2 was 26% off, mostly too low, and misses). The 14 free-energy barriers to a layer's decomposition on metals were 51% off, mostly too high, which misses, and is no better than guessing one value for all (rev-vdW-DF2 was 50% off, and misses). The worst was four times too high, in a perfect layer that left its fragments no free site, and 3 more layers gave no value. The 10 chances that a precursor reacts at a collision were 4.2 decades off, too high in 8, which misses, and is no better than guessing one value for all (rev-vdW-DF2 was 4.0 decades off, too high in 8, and misses). About half of those references are our estimates from the dose that saturates a face, whereas the calculation is for its best site. The 12 chances that H₂ or CH₄ reacts at a collision with a metal were 1.6 decades off, too high in 12, which passes (rev-vdW-DF2 was 1.0 decades off, too high in 10, and passes). The 43 full layers' densities were 27% off, which misses. On metals the outcome was right for 42 of 43 molecules that react on heating, and 18 of 27 that leave whole, which misses. Another 5 of its slowest cases hadn't ended. No rate was checked for a precursor of Mo, Ru or Hf, on a native oxide, or for any precursor on a layer.", "In r²SCAN+rVV10, 39 bound states moved by 0.02 eV on average (1% of the binding), and by 0.2 eV at most. The tops of 34 fastest reactions moved by 0.11 eV (11% of the barrier): four were lower by 0.1 to 0.5 eV, and three were higher, the worst by 0.8 and 1.2 eV. Once a slower reaction's top fell by 0.5 eV, which made it the fastest. Both searches share their potentials and their rules for sites, so they can miss the same path.", "Outside the rates, energies are electronic ones, extrapolated to no smearing, with no zero-point, thermal or entropy terms and no spin–orbit coupling. They hold for this slab and coverage, and the slab's size wasn't varied for this case.", "The face is one ideal slab, without steps, defects or impurities other than any that its description names, and it carries one such molecule in each cell.", "These are calculated steps on ideal slabs, and no forecast of whether or where a film grows, even where the methods agree. A rule that we built on such steps called 22 of 50 published cases of selective deposition rightly (44%), where always saying “no selectivity” gets 25."], "doubts": ["This is one patch of 1.2 nm² of one glass, whose sites differ from each other and from other patches'."], "binding": {"value": {"quantity": "adsorption energy, which is negative where it binds. With its sign turned it's the barrier to desorption, if none lies in the way of adsorption", "eV": {"r²SCAN+rVV10": -0.06, "HSE06-D3(BJ)": -0.06, "optB88-vdW": -0.04, "rev-vdW-DF2": -0.03, "ωB97M-V": -0.07}, "agreement": "The slab's 5 methods with dispersion agree on the sign, and span 0.04 eV, about a value near zero."}, "held_by": "no bond or hydrogen bond, going by distances", "shortest_distances_Å": {"its H to the face's Mo": 2.95}, "states": {"the surface alone": {"bonded_neighbours_Å": {"Mo106": "O100 1.67, Cl110 2.32, Cl109 2.32, Cl108 2.36, Cl111 2.38"}, "bader_charges_e": {"Mo106": 2.21}, "moments_muB": {"cell": 1.0, "Mo106": 0.81}, "gap_eV": {"r²SCAN+rVV10": 1.81, "HSE06-D3(BJ)": 2.98}, "band_edges_from_the_vacuum_eV": {"r²SCAN+rVV10": {"highest_filled": -6.29, "lowest_empty": -4.48}, "HSE06-D3(BJ)": {"highest_filled": -7.16, "lowest_empty": -4.18}}, "dipole_e_Å": -0.19}, "the free molecule": {"bonded_neighbours_Å": {"H112": "H113 0.74", "H113": "H112 0.74"}, "bader_charges_e": {"H112": 0.0, "H113": 0.0}, "homo_lumo_gap_eV": {"r²SCAN+rVV10": 10.91, "HSE06-D3(BJ)": 11.49}}, "the bound molecule": {"bonded_neighbours_Å": {"Mo106": "O100 1.67, Cl110 2.32, Cl109 2.33, Cl111 2.37, Cl108 2.38", "H112": "H113 0.74", "H113": "H112 0.74"}, "bader_charges_e": {"Mo106": 2.21, "H112": 0.01, "H113": 0.0, "sum over the atoms from the gas": 0.0}, "moments_muB": {"cell": 1.0, "Mo106": 0.81}, "gap_eV": {"r²SCAN+rVV10": 1.81, "HSE06-D3(BJ)": 2.98}, "dipole_e_Å": -0.18}}, "vibrations": {"method": "r²SCAN+rVV10, harmonic, with imaginary wavenumbers written as negative", "moving_atoms": "H2", "zero_point_energy_less_the_reactants_eV": 0.06, "wavenumbers_per_cm": [4374, 420, 227, 172, 147, -93]}, "positions_Å": "O100 8.17 5.41 17.44; Mo106 8.96 4.61 18.67; Cl108 7.35 3.09 19.54; Cl109 11.12 5.45 18.82; Cl110 8.45 5.90 20.52; Cl111 9.86 2.76 17.49; H112 10.17 3.37 21.07; H113 10.34 2.82 20.59"}, "reactions": [{"sort": "transfer of its hydrogen to the fragment's Cl", "reacting_bonds": {"where_the_path's_search_began": "at the grafted Mo, with the molecule's hydrogen going straight to the Cl", "bonds_to_form": ["H113–Cl111", "Mo106–H112"], "bonds_to_break": ["H112–H113"], "bonds_free_to_break_or_stay": ["Mo106–Cl111"]}, "outcome": "One saddle was found on the path. The product has a lower form, which a learned potential found and DFT relaxed, and the way to it wasn't calculated.", "values": [{"quantity": "barrier, from the bound molecule to the highest saddle", "eV": {"r²SCAN+rVV10": 1.12, "HSE06-D3(BJ)": 1.18, "optB88-vdW": 1.15, "rev-vdW-DF2": 1.11, "ωB97M-V": 1.33}, "agreement": "The slab's 5 methods with dispersion span 0.22 eV, or 20% of r²SCAN+rVV10's value."}, {"quantity": "energy of the highest saddle, from the reactants apart", "eV": {"r²SCAN+rVV10": 1.06, "HSE06-D3(BJ)": 1.12, "optB88-vdW": 1.1, "rev-vdW-DF2": 1.08, "ωB97M-V": 1.27}, "agreement": "The slab's 5 methods with dispersion agree on the sign, and span 0.21 eV, or 20% of r²SCAN+rVV10's value."}, {"quantity": "reaction energy with all the products on the surface, from the reactants apart", "eV": {"r²SCAN+rVV10": 0.91, "HSE06-D3(BJ)": 0.81, "optB88-vdW": 0.92, "rev-vdW-DF2": 0.89, "ωB97M-V": 0.9}, "agreement": "The slab's 5 methods with dispersion agree on the sign, and span 0.11 eV, or 12% of r²SCAN+rVV10's value."}, {"quantity": "reaction energy with the by-product in the gas, from the reactants apart", "eV": {"r²SCAN+rVV10": 1.4, "HSE06-D3(BJ)": 1.29, "optB88-vdW": 1.42, "rev-vdW-DF2": 1.31, "ωB97M-V": 1.25}, "agreement": "The slab's 5 methods with dispersion agree on the sign, and span 0.17 eV, or 12% of r²SCAN+rVV10's value."}, {"quantity": "the same, with the product in its settled form", "eV": {"r²SCAN+rVV10": 1.19, "HSE06-D3(BJ)": 1.04, "optB88-vdW": 1.22, "rev-vdW-DF2": 1.14, "ωB97M-V": 0.98}, "agreement": "The slab's 5 methods with dispersion agree on the sign, and span 0.24 eV, or 20% of r²SCAN+rVV10's value."}, {"quantity": "desorption energy of the by-product, which includes the surface's relaxation afterwards, with no barrier searched for", "eV": {"r²SCAN+rVV10": 0.49, "HSE06-D3(BJ)": 0.47, "optB88-vdW": 0.5, "rev-vdW-DF2": 0.42, "ωB97M-V": 0.35}, "agreement": "The slab's 5 methods with dispersion agree on the sign, and span 0.15 eV, or 31% of r²SCAN+rVV10's value."}], "states": [{"state": "the path's start", "is": "a minimum", "energy_eV": -0.06, "lengths_Å": {"H113–Cl111": 3.14, "Mo106–H112": 2.95, "H112–H113": 0.74, "Mo106–Cl111": 2.37}, "bonded_neighbours_Å": {"Mo106": "O100 1.67, Cl110 2.32, Cl109 2.33, Cl111 2.37, Cl108 2.38", "Cl111": "Mo106 2.37", "H112": "H113 0.74", "H113": "H112 0.74"}, "bader_charges_e": {"Mo106": 2.21, "Cl111": -0.6, "H112": 0.01, "H113": 0.0, "sum over the atoms from the gas": 0.0}, "moments_muB": {"cell": 1.0, "Mo106": 0.81}, "gap_eV": {"r²SCAN+rVV10": 1.81, "HSE06-D3(BJ)": 2.98}, "dipole_e_Å": -0.18}, {"state": "the saddle", "is": "a saddle", "energy_eV": 1.06, "lengths_Å": {"H113–Cl111": 1.6, "Mo106–H112": 1.86, "H112–H113": 0.94, "Mo106–Cl111": 3.16}, "angles_deg": {"H112–H113–Cl111": 172, "Mo106–Cl111–H113": 39, "H113–H112–Mo106": 96, "Cl111–Mo106–H112": 53}, "imaginary_wavenumber_per_cm": 200, "bonded_neighbours_Å": {"Mo106": "O100 1.68, H112 1.86, H113 2.17, Cl110 2.27, Cl109 2.32, Cl108 2.38", "Cl111": "H113 1.60", "H112": "H113 0.94, Mo106 1.86", "H113": "H112 0.94, Cl111 1.60, Mo106 2.17"}, "bader_charges_e": {"Mo106": 2.15, "Cl111": -0.57, "H112": -0.29, "H113": 0.29}, "moments_muB": {"cell": 1.0, "Mo106": 0.81}, "gap_eV": {"r²SCAN+rVV10": 1.81, "HSE06-D3(BJ)": 2.91}, "dipole_e_Å": 0.0}, {"state": "the path's end", "is": "a minimum", "energy_eV": 0.91, "lengths_Å": {"H113–Cl111": 1.34, "Mo106–H112": 1.72, "H112–H113": 1.32, "Mo106–Cl111": 4.0}, "bonded_neighbours_Å": {"Mo106": "O100 1.69, H112 1.72, Cl110 2.30, Cl109 2.32, Cl108 2.40", "Cl111": "H113 1.34", "H112": "Mo106 1.72", "H113": "Cl111 1.34"}, "bader_charges_e": {"Mo106": 2.1, "Cl111": -0.41, "H112": -0.31, "H113": 0.33}, "moments_muB": {"cell": 1.0, "Mo106": 0.81}, "gap_eV": {"r²SCAN+rVV10": 1.84, "HSE06-D3(BJ)": 3.0}, "dipole_e_Å": -0.22}, {"state": "the surface after the step", "is": "a minimum", "lengths_Å": {"Mo106–H112": 1.69}, "bonded_neighbours_Å": {"Mo106": "O100 1.69, H112 1.69, Cl110 2.31, Cl109 2.33, Cl108 2.40", "H112": "Mo106 1.69"}, "bader_charges_e": {"Mo106": 2.08, "H112": -0.29}, "moments_muB": {"cell": 1.0, "Mo106": 0.83}, "gap_eV": {"r²SCAN+rVV10": 1.91, "HSE06-D3(BJ)": 3.08}, "band_edges_from_the_vacuum_eV": {"r²SCAN+rVV10": {"highest_filled": -6.01, "lowest_empty": -4.1}, "HSE06-D3(BJ)": {"highest_filled": -6.85, "lowest_empty": -3.77}}, "dipole_e_Å": -0.38}, {"state": "the leaving gas", "is": "a molecule of HCl", "lengths_Å": {"H113–Cl111": 1.28}, "bonded_neighbours_Å": {"Cl111": "H113 1.28", "H113": "Cl111 1.28"}, "bader_charges_e": {"Cl111": -0.29, "H113": 0.29}, "homo_lumo_gap_eV": {"r²SCAN+rVV10": 7.77, "HSE06-D3(BJ)": 8.29}}, {"state": "the settled product", "bonded_neighbours_Å": {"Mo106": "O100 1.68, H112 1.69, Cl109 2.29, Cl108 2.36, Cl110 2.41", "H112": "Mo106 1.69"}, "bader_charges_e": {"Mo106": 2.08, "H112": -0.29}, "moments_muB": {"cell": 1.0, "Mo106": 0.83}, "gap_eV": {"r²SCAN+rVV10": 1.91, "HSE06-D3(BJ)": 3.09}, "dipole_e_Å": -0.2}], "vibrations_at_its_top": {"method": "r²SCAN+rVV10, harmonic, with imaginary wavenumbers written as negative", "moving_atoms": "H2Cl2Mo", "zero_point_energy_less_the_reactants_eV": 0.11, "wavenumbers_per_cm": [1945, 1544, 1027, 914, 621, 536, 404, 377, 260, 120, 117, 94, 83, 50, -189]}, "positions_Å": {"the saddle": "O100 8.20 5.36 17.49; Mo106 8.85 4.91 18.97; Cl108 7.14 3.58 19.94; Cl109 11.07 5.60 18.95; Cl110 8.31 6.59 20.39; Cl111 9.63 2.50 17.09; H112 9.74 3.36 19.46; H113 9.73 2.96 18.61", "the surface after the step": "O100 8.18 5.41 17.38; Mo106 8.85 4.99 18.88; Cl108 7.15 3.56 19.79; Cl109 11.07 5.69 18.81; Cl110 8.46 6.40 20.67; H112 9.60 3.48 18.75"}}], "rates": {"about": "Rates are by transition-state theory, from each named method's energies on r²SCAN+rVV10's structures, with a value for each temperature. The spread is the range of the methods' logarithms. rev-vdW-DF2 and optB88-vdW are close kin, so their agreement shows little. Gases are ideal, with their translation, rigid rotation, symmetry number and spin. Calculated vibrations are r²SCAN+rVV10's harmonic ones, of the whole molecule and of the surface's light atoms that it engages. A small imaginary one counts as real, and any under 50 cm⁻¹ is raised to that. Every site is taken to cover 0.2 nm², to match the calculated one, to ignore its neighbours and to trap each molecule that strikes it while it's empty. Desorption follows from that by detailed balance. “At once” marks a constant over kT/h, about 10¹³ s⁻¹, where this theory fails and no spread is given. A reaction's rate is how fast an unreacted site is converted for good, if that were its only reaction. A product can fall back until its by-product leaves, or until a further step uses it up, which is assumed to take a second. Only the time that a site spends unreacted is counted, so a rate can exceed that step's. The rate includes the wait for a molecule, so it can't exceed the collisions, and methods that all reach that limit may still differ on the barrier. Tunnelling, other conformers and a weakly bound molecule's free gliding are left out, so the spread isn't the whole error. These are single steps on an ideal face, and not rates of growth.", "celsius": [150, 250, 350, 450], "gas_pressure_Pa": 10, "log10_collisions_with_a_site_per_second": [5.3, 5.2, 5.2, 5.1], "the_whole_molecule": {"vibrations": "calculated", "entropy_of_adsorption_J_per_mol_K_at_250_C_and_1_bar": -77, "desorption": {"log10_rate_constant_per_second": {"r²SCAN+rVV10": ["at once", "at once", "at once", "at once"], "rev-vdW-DF2": ["at once", "at once", "at once", "at once"], "optB88-vdW": ["at once", "at once", "at once", "at once"], "HSE06-D3(BJ)": ["at once", "at once", "at once", 13.2], "ωB97M-V": ["at once", "at once", "at once", 13.1]}}, "log10_share_of_sites_taken_if_it_did_not_react": {"r²SCAN+rVV10": [-8.2, -8.1, -8.1, -8.1], "rev-vdW-DF2": [-8.5, -8.4, -8.3, -8.3], "optB88-vdW": [-8.3, -8.3, -8.2, -8.2], "HSE06-D3(BJ)": [-8.1, -8.1, -8.1, -8.0], "ωB97M-V": [-8.0, -8.0, -8.0, -8.0], "spread": [0.5, 0.4, 0.3, 0.3]}}, "reactions": [{"vibrations": "calculated", "over_its_transition_state_from_the_bound_molecule": {"log10_prefactor_per_second_at_250_C": 10.6, "arrhenius_activation_energy_eV_at_250_C": {"r²SCAN+rVV10": 1.08, "rev-vdW-DF2": 1.06, "optB88-vdW": 1.1, "HSE06-D3(BJ)": 1.14, "ωB97M-V": 1.29}, "log10_rate_constant_per_second": {"r²SCAN+rVV10": [-2.2, 0.2, 1.9, 3.1], "rev-vdW-DF2": [-2.1, 0.4, 2.0, 3.2], "optB88-vdW": [-2.5, 0.0, 1.7, 2.9], "HSE06-D3(BJ)": [-2.9, -0.3, 1.4, 2.7], "ωB97M-V": [-4.8, -1.8, 0.2, 1.6], "spread": [2.7, 2.2, 1.8, 1.6]}}, "log10_reverse_rate_constant_per_second": {"r²SCAN+rVV10": [10.6, 11.0, 11.2, 11.4], "rev-vdW-DF2": [10.3, 10.7, 11.0, 11.2], "optB88-vdW": [10.3, 10.7, 10.9, 11.1], "HSE06-D3(BJ)": [8.9, 9.5, 10.0, 10.3], "ωB97M-V": [8.1, 9.0, 9.5, 9.9], "spread": [2.5, 2.0, 1.7, 1.5]}, "desorption_of_its_by_product": {"log10_prefactor_per_second_at_250_C": 15.1, "arrhenius_activation_energy_eV_at_250_C": {"r²SCAN+rVV10": 0.44, "rev-vdW-DF2": 0.36, "optB88-vdW": 0.45, "HSE06-D3(BJ)": 0.42, "ωB97M-V": 0.29}, "log10_rate_constant_per_second": {"r²SCAN+rVV10": [9.9, 10.9, 11.5, 12.0], "rev-vdW-DF2": [10.8, 11.6, 12.1, 12.5], "optB88-vdW": [9.7, 10.8, 11.5, 11.9], "HSE06-D3(BJ)": [10.1, 11.1, 11.7, 12.1], "ωB97M-V": [11.6, 12.3, 12.7, 13.0], "spread": [1.9, 1.5, 1.2, 1.1]}}, "log10_chance_that_a_colliding_molecule_reacts_before_it_leaves": {"r²SCAN+rVV10": [-16.5, -13.5, -11.5, -10.2], "rev-vdW-DF2": [-15.9, -13.3, -11.5, -10.2], "optB88-vdW": [-16.8, -13.7, -11.8, -10.5], "HSE06-D3(BJ)": [-16.3, -13.6, -11.8, -10.5], "ωB97M-V": [-18.1, -15.1, -13.0, -11.5], "spread": [2.2, 1.8, 1.5, 1.3]}, "log10_rate_per_site_per_second": {"r²SCAN+rVV10": [-11.2, -8.3, -6.4, -5.1], "rev-vdW-DF2": [-10.7, -8.1, -6.3, -5.1], "optB88-vdW": [-11.5, -8.5, -6.6, -5.3], "HSE06-D3(BJ)": [-11.1, -8.4, -6.6, -5.4], "ωB97M-V": [-12.8, -9.9, -7.9, -6.4], "spread": [2.1, 1.8, 1.6, 1.3]}}]}, "notes_on_the_results": {"doubts": ["The fragment is taken as given. By r²SCAN+rVV10 at 250 °C and 10 Pa it forms at 10^4.1 s⁻¹ for each site, and falls back at 10^2.6 s⁻¹."]}, "run_times": ["r²SCAN+rVV10 relaxation, with the learned potential PET-MAD choosing the steps, 6 runs (111 to 113 atoms): 158 to 818 s each on 16 vCPUs (AMD EPYC, Intel Xeon).", "r²SCAN+rVV10 single point, with a search for lower electronic states, 9 runs (111 to 113 atoms): 112 to 336 s each on 16 vCPUs (AMD EPYC, Intel Xeon).", "r²SCAN+rVV10 relaxation of a molecule in the DFT code, with the learned potential PET-MAD choosing the steps, 2 runs (2 atoms): 13 to 17 s each on 8 vCPUs (AMD EPYC).", "r²SCAN+rVV10 single point of a molecule in the DFT code, with a search for lower electronic states, 2 runs (2 atoms): 18 s each on 8 vCPUs (AMD EPYC, Intel Xeon).", "search for the step's paths with the learned potential PET-MAD and D3(BJ) (113 atoms): 1,526 s on 16 vCPUs (AMD EPYC).", "first guesses at the step's saddles with the learned potential PET-MAD and D3(BJ) (113 atoms): 450 s on 16 vCPUs (AMD EPYC).", "searches for saddles and their ends with a learned potential, and not DFT, 3 runs (113 atoms): 20 to 122 s each on one shared H100.", "turning groups about their bonds, with no energies: 3 s on 4 vCPUs (AMD EPYC).", "checks of the proposed structures with the learned potential PET-MAD and D3(BJ) (113 atoms): 584 s on 8 vCPUs (AMD EPYC).", "r²SCAN+rVV10 search for saddles and their ends in the DFT code, with the learned potential PET-MAD choosing the steps (113 atoms): 1,776 s on 32 vCPUs (AMD EPYC).", "anneals by molecular dynamics, and relaxations with a learned potential, and not DFT (111 atoms): 59 s on one shared H100.", "rev-vdW-DF2 single point, with a search for lower electronic states, 2 runs (111 atoms): 68 to 110 s each on 16 vCPUs (AMD EPYC).", "optB88-vdW single point, with a search for lower electronic states, 2 runs (111 atoms): 103 to 132 s each on 16 vCPUs (AMD EPYC).", "HSE06-D3(BJ) single point, with a search for lower electronic states, 2 runs (111 atoms): 17 to 19 s each on one H100.", "ωB97M-V single point, with a search for lower electronic states, 2 runs (111 atoms): 41 to 51 s each on one H100.", "rev-vdW-DF2 single point of a molecule in the DFT code, with a search for lower electronic states, 2 runs (2 atoms): 10 to 15 s each on 8 vCPUs (AMD EPYC).", "optB88-vdW single point of a molecule in the DFT code, with a search for lower electronic states, 2 runs (2 atoms): 10 to 15 s each on 8 vCPUs (AMD EPYC).", "HSE06-D3(BJ) single point of a molecule in the DFT code, with a search for lower electronic states, 2 runs (2 atoms): 9 to 15 s each on 8 vCPUs (AMD EPYC).", "ωB97M-V single point of a molecule in the DFT code, with a search for lower electronic states, 2 runs (2 atoms): 25 to 37 s each on 8 vCPUs (AMD EPYC).", "rev-vdW-DF2 single points on 4 structures in the DFT code, with a search for lower electronic states (113 atoms): 291 s on 16 vCPUs (AMD EPYC).", "optB88-vdW single points on 4 structures in the DFT code, with a search for lower electronic states (113 atoms): 505 s on 16 vCPUs (Intel Xeon).", "HSE06-D3(BJ) single points on 4 structures in the DFT code, with a search for lower electronic states (113 atoms): 65 s on one H100.", "ωB97M-V single points on 4 structures in the DFT code, with a search for lower electronic states (113 atoms): 161 s on one H100.", "r²SCAN+rVV10 force constants by finite differences in the DFT code, 6 runs (111 to 113 atoms): 239 to 731 s each on 16 vCPUs (AMD EPYC, Intel Xeon).", "r²SCAN+rVV10 force constants by finite differences in the DFT code, 2 runs (2 atoms): 25 to 50 s each on 8 vCPUs (AMD EPYC)."]}